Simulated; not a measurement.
{"formula": "ScPd9Al2", "space_group": "P4/mmm", "property": "orbital make-up of the electronic states", "method": {"name": "r²SCAN, with Löwdin's projections of the states", "program": "our DFT code", "known_error": "In our tests on 61 crystals, our DFT code and VASP agreed within 0.05 eV on a centre and 1 point on a share nine times in ten, but another choice of orbitals often changes a share by 10 to 60% of itself, and typically moves a centre by 0.1 eV, or by 0.3 for an early metal's d and 0.7 for a metal's p."}, "notes": ["Our DFT code projects the states on free atoms' orbitals, made orthogonal by Löwdin's method, and our own script averages over energy, so counts and shares are approximate.", "A shell's centre is the mean energy of the middle 80% of its filled states, over all its element's atoms, and its marks are the means around their 10% and 90% points. Its count includes its share of the bonds, so a formally empty shell has one too.", "Energies are from the Fermi level, and states are counted down to −12 eV, or −17 for Sc 3d and Al 3p. A shell may have gaps between its marks, so its centre is a mean and needn't be a level. Weight in a distant band can pull a mark far out, and the centre too.", "Densities of states are of both spins, and are converged to about 5%, except beside narrow peaks and in dips. Those at the Fermi level are averaged over about 0.1 eV, so beside a steep edge they take in its tail.", "The rest of the states lies in shells that aren't named, such as most elements' outer s, or in no orbital, as between the atoms. Most metals' empty p shells aren't projected on, so their neighbours' counts and shares take in part of that weight.", "The d shell of Sc is wide enough to take in part of the neighbours' states, so its weight in the filled states and at the Fermi level can be too high."], "values": {"filled_shells": {"Sc 3d": {"electrons_per_atom": 1.7, "centre_eV": -2.49, "lower_mark_eV": -4.6, "upper_mark_eV": -0.4}, "Pd 4d": {"electrons_per_atom": 9.3, "centre_eV": -2.79, "lower_mark_eV": -4.7, "upper_mark_eV": -0.9}, "Al 3p": {"electrons_per_atom": 1.9, "centre_eV": -3.9, "lower_mark_eV": -5.8, "upper_mark_eV": -1.2}}, "states_at_the_fermi_level_per_eV_per_atom": 0.68, "mean_states_per_eV_per_atom_in_ranges_from_the_fermi_level": {"−1.5 to 0 eV": 1.12, "−0.3 to 0 eV": 0.95, "0 to 0.3 eV": 0.44, "0 to 1.5 eV": 0.23}, "shares_at_the_fermi_level_percent": {"Pd 4d": 76, "Sc 3d": 4, "Al 3p": 3, "the rest": 17}, "states_at_the_fermi_level_per_eV_per_atom_of_its_element": {"Sc 3d": 0.36, "Pd 4d": 0.68, "Al 3p": 0.13}}, "structure": {"cell": {"a": 3.923, "c": 11.614}, "sites": [["Sc", "1a", 0, 0, 0], ["Pd", "1c", 0.5, 0.5, 0], ["Pd", "2e", 0, 0.5, 0.5], ["Pd", "2h", 0.5, 0.5, 0.3361], ["Pd", "4i", 0, 0.5, 0.1744], ["Al", "2g", 0, 0, 0.3381]], "relaxed_in": "r²SCAN", "starting_structure": "a calculated one from the Alexandria database"}, "ground_state": {"method": "r²SCAN", "program": "our DFT code", "energy_above_hull_meV_per_atom": 30, "magnetic_order": "none"}, "notes_on_the_results": {"notes": ["Within 1.5 eV of the Fermi level the density of states, per eV and atom and averaged over about 0.1 eV, is highest (1.93) at the lower end of that range. Within 1.5 eV of the Fermi level it is lowest (0.14) at +0.65 eV."]}, "run_times": {"this_property": ["Our DFT code, r²SCAN single point with density of states (12 atoms, 243 k-points, 1,734-point k-mesh for the density of states): 15 s on 16 vCPUs (AMD EPYC)."]}}